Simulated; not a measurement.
{"series": "Rh through openings in monolayer InSe", "what_changes": "the opening", "about": "These values are gathered from the members' own records, and the series may have further members that aren't given here. A pair of members is compared in the methods that have both. The methods disagree on it if two put it in opposite orders, each by more than any stated margin, and it's otherwise too close to tell if one is within that margin. Signs are counted likewise. A percentage is null where the mean size is within the margin. Agreement between methods doesn't show that they're right.", "quantities": [{"quantity": "the barrier for one neutral atom to pass through, from where it lands on the upper face (0 where it falls into the opening; a low one can hide a deep trap, as it leaves out the energy to get away), in eV", "methods_and_checks": ["Plane-wave PAW DFT in our DFT code, on a neutral, free-standing sheet. r²SCAN+rVV10 (in TaS₂ and NbS₂, rev-vdW-DF2) relaxed the minima and paths, which the learned potential PET-MAD-S 1.6 proposed, and the other functionals are single points at its structures. The barriers are unchecked, as we found no measured one for a metal's passage through a known opening. Against related measurements, mostly on supported sheets or bulk crystals, r²SCAN+rVV10 missed two of our marks. Taking a top under the free atom's energy plus 0.3 eV as passable, it gave 4 of 5 reported outcomes (3 of them inferred with DFT's help), but not the only one that was blocked, Au at bilayer silica. For K on graphene it gave a binding 46% (0.46 eV) stronger, and a height just over 7% lower, than those on graphite, against marks of 25% and 7%. It met our marks on 6 bond lengths in graphene's holes (1.2% off on average; 4 are EXAFS fits of N-doped carbon powders) and on adatoms' sites and magnetism (5 of 6 right, but not Co's site). The search can miss a lower path or minimum. A second one, with other random starts and twice the effort, moved 5 of 58 random cases' barriers by over 0.1 eV: one down by 0.4 eV (53%), and four up by 8 to 14%. Another learned potential led DFT to a barrier over 0.1 eV lower in 2 of 27 (by 4 to 5%), and to such a deeper minimum in 1 of 28 (by 7% of its binding). Cells about twice as large moved 10 barriers by 0.05 eV on average (1.5% of their mean, but 45% of the smallest), and their binding energies by up to 7%, though the cases that depend most on the k-mesh weren't among them. In 4 cases VASP, on the same structures, differed by up to 0.02 eV in the barrier (at most 8%) and up to 0.13 eV in the binding energy (29% of that one)."], "members": [{"member": "no defect", "note": "A trap lies on the path, out of which the atom has to climb about 1.2 eV in r²SCAN+rVV10, more than the barrier from above.", "r²SCAN+rVV10": 0.45, "HSE06+rVV10": 0.38, "rev-vdW-DF2": 0.48, "RPBE": 0.61}, {"member": "one Se vacancy in the upper face", "note": "From below the atom can stop at a height of -3.4 Å, but a way that never rises more than 0.1 eV above that leads on to a minimum that is 0.50 eV lower, in r²SCAN+rVV10 on the coarser k-mesh. So that minimum is taken as the landing. A trap lies on the path, out of which the atom has to climb about 1.5 eV in r²SCAN+rVV10, more than the barrier from above. On the way from below the atom meets a trap, out of which it has to climb about 0.9 eV in r²SCAN+rVV10, more than the barrier from that side.", "r²SCAN+rVV10": 1.06, "HSE06+rVV10": 0.98, "rev-vdW-DF2": 0.75, "RPBE": 0.86}], "agreement": {"margin": 0.1, "all methods": {"on_each_member's_sign": {"agree": 2, "disagree": 0}, "on_each_pair's_order": {"agree": 1, "disagree": 0}}, "HSE06+rVV10 against r²SCAN+rVV10": {"on_each_member's_sign": {"agree": 2, "disagree": 0}, "on_each_pair's_order": {"agree": 1, "disagree": 0}, "mean_difference": -0.075, "mean_absolute_difference_as_percent_of_the_mean_size": 9.9, "mean_absolute_difference_in_changes_between_members_as_percent_of_their_mean_size": 1.6}, "rev-vdW-DF2 against r²SCAN+rVV10": {"on_each_member's_sign": {"agree": 2, "disagree": 0}, "on_each_pair's_order": {"agree": 1, "disagree": 0}, "mean_difference": -0.14, "mean_absolute_difference_as_percent_of_the_mean_size": 22.5, "mean_absolute_difference_in_changes_between_members_as_percent_of_their_mean_size": 55.7}, "RPBE against r²SCAN+rVV10": {"on_each_member's_sign": {"agree": 2, "disagree": 0}, "on_each_pair's_order": {"agree": 1, "disagree": 0}, "mean_difference": -0.02, "mean_absolute_difference_as_percent_of_the_mean_size": 23.8, "mean_absolute_difference_in_changes_between_members_as_percent_of_their_mean_size": 59.0}}}, {"quantity": "the atom's binding energy in the deepest minimum that was found at the opening with the sheet's atoms in their places, from the free atom (positive where it binds), in eV", "methods_and_checks": ["Plane-wave PAW DFT in our DFT code, on a neutral, free-standing sheet. r²SCAN+rVV10 (in TaS₂ and NbS₂, rev-vdW-DF2) relaxed the minima and paths, which the learned potential PET-MAD-S 1.6 proposed, and the other functionals are single points at its structures. The barriers are unchecked, as we found no measured one for a metal's passage through a known opening. Against related measurements, mostly on supported sheets or bulk crystals, r²SCAN+rVV10 missed two of our marks. Taking a top under the free atom's energy plus 0.3 eV as passable, it gave 4 of 5 reported outcomes (3 of them inferred with DFT's help), but not the only one that was blocked, Au at bilayer silica. For K on graphene it gave a binding 46% (0.46 eV) stronger, and a height just over 7% lower, than those on graphite, against marks of 25% and 7%. It met our marks on 6 bond lengths in graphene's holes (1.2% off on average; 4 are EXAFS fits of N-doped carbon powders) and on adatoms' sites and magnetism (5 of 6 right, but not Co's site). The search can miss a lower path or minimum. A second one, with other random starts and twice the effort, moved 5 of 58 random cases' barriers by over 0.1 eV: one down by 0.4 eV (53%), and four up by 8 to 14%. Another learned potential led DFT to a barrier over 0.1 eV lower in 2 of 27 (by 4 to 5%), and to such a deeper minimum in 1 of 28 (by 7% of its binding). Cells about twice as large moved 10 barriers by 0.05 eV on average (1.5% of their mean, but 45% of the smallest), and their binding energies by up to 7%, though the cases that depend most on the k-mesh weren't among them. In 4 cases VASP, on the same structures, differed by up to 0.02 eV in the barrier (at most 8%) and up to 0.13 eV in the binding energy (29% of that one)."], "members": [{"member": "no defect", "r²SCAN+rVV10": 4.94, "HSE06+rVV10": 4.71, "rev-vdW-DF2": 5.1, "RPBE": 4.05}, {"member": "one Se vacancy in the upper face", "r²SCAN+rVV10": 6.2, "HSE06+rVV10": 5.93, "rev-vdW-DF2": 6.26, "RPBE": 5.22}], "agreement": {"margin": 0.1, "all methods": {"on_each_member's_sign": {"agree": 2, "disagree": 0}, "on_each_pair's_order": {"agree": 1, "disagree": 0}}, "HSE06+rVV10 against r²SCAN+rVV10": {"on_each_member's_sign": {"agree": 2, "disagree": 0}, "on_each_pair's_order": {"agree": 1, "disagree": 0}, "mean_difference": -0.25, "mean_absolute_difference_as_percent_of_the_mean_size": 4.5, "mean_absolute_difference_in_changes_between_members_as_percent_of_their_mean_size": 3.2}, "rev-vdW-DF2 against r²SCAN+rVV10": {"on_each_member's_sign": {"agree": 2, "disagree": 0}, "on_each_pair's_order": {"agree": 1, "disagree": 0}, "mean_difference": 0.11, "mean_absolute_difference_as_percent_of_the_mean_size": 2.0, "mean_absolute_difference_in_changes_between_members_as_percent_of_their_mean_size": 7.9}, "RPBE against r²SCAN+rVV10": {"on_each_member's_sign": {"agree": 2, "disagree": 0}, "on_each_pair's_order": {"agree": 1, "disagree": 0}, "mean_difference": -0.935, "mean_absolute_difference_as_percent_of_the_mean_size": 16.8, "mean_absolute_difference_in_changes_between_members_as_percent_of_their_mean_size": 7.1}}}]}